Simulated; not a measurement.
{"material": "amorphous SiO₂/largely crystalline HfO₂ with an oxide layer of 50% Al and 50% Lu", "family": "dipole layers between amorphous silica and largely crystalline hafnia", "design": {"dopant": "Al", "codopant": "Lu", "share": 50}, "added_cations_1e14_per_cm2": {"Al": 3.63, "Lu": 3.63}, "method": "Learned potentials made this structure. NEP89 quenched the two films, and PET-MAD relaxed them, and then, with every mass set to 25 u, melted the middle of the stack at 5000 K, held it at 3200 K for 4.5 ps, cooled it to 1400 K in 9 ps and then to 100 K, and relaxed it. r²SCAN at 500 eV (PAW, Γ point, dipole correction) then relaxed it for up to 12 steps, towards 0.12 eV/Å. Atoms tagged 0 stayed where the potentials put them, and those tagged 2 moved as one body. The undoped stacks' and crystalline oxides' values were calculated beforehand in the DFT code, with the same PAW files. A threshold shift is the vacuum step of a blank, which is the same stack with a layer of HfO₂, less this stack's.", "check_against_measurements": "This method missed its check: for six elements, differences between mean shifts were 0.32 V off, where 0.25 was allowed and predicting no change gives 0.44. That supports a large change's direction, and not its size. The other quantities are unchecked. Measured with Al alone, in other stacks: +40 mV for each 10¹⁴/cm² (Suarez-Segovia et al., IEEE Electron Device Letters), and +0.12 V for 0.56 nm of its oxide (Zheng et al., IEEE Transactions on Electron Devices, 2022). No measured shift was compared for Lu.", "limits": "There is no silicon channel, gate metal or fixed charge, and the layer was put at the interface by hand. The potentials have no explicit long-range electrostatics. PET-MAD's energies favour large dipoles more than r²SCAN's do, so it probably exaggerates differences between layers. The slab's free faces can set its gap. The melt's height is fixed by an assumed volume for each oxide, which the added thickness mostly repeats.", "note": "This is one small glass. Its step scatters from glass to glass by 0.6 to 1.2 V, depending on the layer, so only the mean of many is a prediction. A state's shares are as the DFT code divides it among the atoms, and another division would give other shares.", "zero_of_the_shifts": "The blank only adds HfO₂ to HfO₂, which should shift nothing, yet its vacuum step lies 0.26 ± 0.05 V from that of the stack with no layer, for an unknown cause. So the zero of these shifts is unsure by about that much, and those from the blank were mostly more negative than the measured ones. This layer's mean shift is negative from the blank and positive from the stack with no layer, so the calculation doesn't show which way it moves a threshold.", "threshold_shift_of_all_cells_V": {"mean": -0.135, "standard_error": 0.084, "cells": 128, "mean_from_the_stack_with_no_layer": 0.13}, "r2SCAN": {"vacuum_step_hafnia_less_silica_eV": 0.054, "slab_gap_eV": 3.857, "highest_filled_state_shares": {"O": 0.94, "Si": 0.0, "Hf": 0.06, "Lu": 0.0, "Al": 0.0}, "lowest_empty_state_shares": {"O": 0.66, "Si": 0.32, "Hf": 0.0, "Lu": 0.02, "Al": 0.0}, "threshold_shift_V": -1.662, "largest_force_left_eV_per_angstrom": 0.078, "dopants": {"Al": {"effective_coordination_number": 4.22, "oxygen_bond_angstrom": 1.786, "share_of_its_oxygens_on_Si": 0.19, "share_of_its_oxygens_on_Hf": 0.81}, "Lu": {"effective_coordination_number": 5.3, "oxygen_bond_angstrom": 2.212, "share_of_its_oxygens_on_Si": 0.62, "share_of_its_oxygens_on_Hf": 0.48}}, "Si_O_Si_bridges": 42, "oxygens_on_one_Si": 12, "O_O_bonds": 0}, "structure_from_the_learned_potentials": {"cell_angstrom": [10.5, 10.5, 29.0], "elements": "O O O Si O Si O Si O O O Si Si O Si O Si O O Si O O O Si Si O O O Si Si O Si O Si O Si O Si O Si O O Si O Si O O O O Si O O O O O O O O O O Si O Si O Si O O O O O Si O Hf Hf O Hf O O O O O O Hf O Hf Hf O Hf O Hf O O O O O Hf Hf Hf O O Hf O Hf O O O O Hf Hf O O O Hf O O O Hf O O Hf O O O Hf O O O O O O Hf O Hf O O O Hf O O Hf O O Hf O Lu O O O Al Lu Al O Lu O Al O O O O O O Al O Lu", "tags": "11101001101000111110100100000011100101010110010010110101001111001000111022211212212212111122111211121212112121212212112221222121211121221212122111111111111111111111", "positions_angstrom": [[2.22, 5.642, 9.891], [7.315, 1.491, 14.611], [4.445, 0.453, 10.014], [3.048, 6.274, 8.647], [5.685, 5.789, 10.234], [3.704, 4.766, 6.181], [3.866, 1.414, 7.692], [5.623, 8.75, 14.278], [0.054, 8.31, 12.366], [5.513, 8.206, 5.567], [7.824, 6.408, 14.664], [8.765, 9.824, 6.499], [5.03, 0.634, 8.509], [2.208, 0.648, 5.743], [2.975, 0.254, 10.635], [4.324, 9.653, 14.508], [5.657, 7.136, 9.255], [8.165, 9.526, 11.58], [8.338, 1.728, 10.096], [8.962, 6.721, 6.691], [6.309, 5.202, 12.993], [8.94, 5.704, 7.97], [10.147, 10.12, 5.655], [0.969, 7.399, 13.354], [7.987, 1.631, 8.486], [7.657, 6.452, 5.72], [0.04, 3.918, 9.128], [5.44, 9.821, 7.617], [5.764, 9.775, 6.01], [8.961, 4.293, 8.767], [2.692, 0.766, 12.132], [7.047, 8.357, 11.571], [1.648, 1.028, 9.854], [3.611, 1.467, 6.091], [2.461, 5.691, 5.578], [6.296, 5.853, 14.553], [8.666, 0.412, 7.689], [7.844, 2.99, 11.023], [1.766, 6.825, 7.825], [1.112, 9.983, 9.353], [6.324, 6.992, 7.764], [8.121, 4.345, 10.133], [2.593, 5.004, 12.535], [6.371, 1.542, 8.559], [6.106, 6.777, 6.159], [10.092, 0.399, 12.551], [8.414, 3.063, 7.837], [5.112, 5.533, 5.755], [2.383, 9.297, 10.154], [1.471, 6.856, 6.216], [6.301, 8.342, 10.099], [10.25, 9.676, 10.12], [4.819, 0.511, 5.415], [2.186, 6.596, 12.6], [8.879, 8.308, 7.096], [4.014, 4.714, 11.843], [3.632, 4.993, 7.802], [3.628, 3.132, 5.769], [1.466, 8.459, 14.526], [8.896, 3.03, 12.265], [9.756, 9.562, 11.698], [5.953, 8.785, 12.679], [1.202, 9.896, 6.161], [1.726, 8.403, 5.682], [5.585, 4.802, 11.567], [1.096, 9.805, 7.766], [4.09, 7.516, 8.845], [7.354, 10.024, 5.683], [6.264, 3.3, 11.328], [1.509, 4.045, 11.579], [0.8, 4.935, 10.294], [10.402, 6.494, 5.949], [4.086, 9.374, 23.151], [9.343, 9.369, 23.163], [5.233, 0.621, 23.585], [2.536, 9.261, 19.429], [1.925, 5.777, 17.932], [0.307, 2.369, 21.767], [3.207, 1.972, 15.325], [5.559, 5.873, 21.766], [5.229, 4.124, 23.58], [1.585, 7.487, 19.977], [4.082, 5.871, 23.151], [8.089, 2.369, 21.58], [0.163, 0.811, 17.914], [1.424, 0.621, 22.049], [7.244, 4.098, 19.672], [0.359, 7.169, 18.23], [1.758, 2.16, 17.886], [8.116, 6.066, 19.465], [0.31, 9.371, 21.768], [8.084, 5.873, 21.58], [1.17, 0.186, 19.606], [1.943, 4.275, 19.957], [0.899, 4.023, 16.134], [1.419, 7.62, 22.045], [6.045, 4.26, 17.622], [3.6, 1.413, 17.285], [4.206, 8.022, 19.259], [2.793, 0.626, 23.524], [9.17, 2.081, 14.397], [10.486, 7.616, 23.578], [3.204, 5.981, 19.475], [5.229, 7.622, 23.582], [4.857, 5.288, 18.82], [6.696, 0.44, 19.929], [8.047, 0.622, 23.542], [5.573, 9.521, 18.875], [4.084, 2.371, 23.153], [3.874, 0.193, 19.017], [2.832, 5.868, 21.562], [0.043, 6.188, 13.947], [1.42, 4.119, 22.046], [2.838, 9.382, 21.563], [6.926, 9.213, 15.205], [5.564, 9.374, 21.772], [8.043, 2.112, 19.382], [7.33, 6.08, 17.66], [2.79, 4.122, 23.519], [9.341, 2.367, 23.163], [0.304, 5.868, 21.763], [6.893, 7.902, 19.953], [8.044, 7.622, 23.536], [6.674, 4.122, 22.062], [10.486, 4.118, 23.581], [9.94, 5.356, 18.971], [2.837, 2.369, 21.562], [9.844, 2.624, 18.609], [2.79, 7.623, 23.514], [9.313, 7.827, 19.357], [7.191, 0.537, 16.33], [9.986, 6.435, 16.547], [9.338, 5.867, 23.162], [7.378, 9.319, 17.86], [8.043, 4.12, 23.536], [8.093, 9.379, 21.581], [0.907, 3.984, 18.315], [10.49, 0.618, 23.583], [9.331, 1.092, 16.194], [6.679, 0.622, 22.066], [1.946, 8.41, 17.632], [5.563, 2.371, 21.772], [6.674, 7.622, 22.063], [7.135, 2.295, 17.61], [8.821, 5.504, 12.701], [2.553, 4.405, 13.986], [1.642, 0.13, 16.297], [10.048, 8.919, 16.963], [1.945, 3.157, 14.988], [2.611, 0.212, 14.281], [10.245, 5.168, 15.407], [5.326, 7.165, 14.644], [8.159, 7.705, 16.417], [4.508, 3.01, 17.616], [1.118, 8.975, 16.188], [5.319, 0.173, 17.057], [9.124, 4.012, 14.699], [7.793, 6.995, 11.802], [10.209, 5.773, 11.046], [9.088, 0.302, 19.17], [0.848, 2.146, 13.965], [8.262, 9.26, 19.638], [5.899, 4.778, 15.678], [0.761, 1.983, 11.83]]}, "structure_after_r2SCAN": {"cell_angstrom": [10.5, 10.5, 29.0], "elements": "O O O Si O Si O Si O O O Si Si O Si O Si O O Si O O O Si Si O O O Si Si O Si O Si O Si O Si O Si O O Si O Si O O O O Si O O O O O O O O O O Si O Si O Si O O O O O Si O Hf Hf O Hf O O O O O O Hf O Hf Hf O Hf O Hf O O O O O Hf Hf Hf O O Hf O Hf O O O O Hf Hf O O O Hf O O O Hf O O Hf O O O Hf O O O O O O Hf O Hf O O O Hf O O Hf O O Hf O Lu O O O Al Lu Al O Lu O Al O O O O O O Al O Lu", "tags": "11101001101000111110100100000011100101010110010010110101001111001000111022211212212212111122111211121212112121212212112221222121211121221212122111111111111111111111", "positions_angstrom": [[2.223, 5.629, 9.87], [7.338, 1.404, 14.428], [4.447, 0.433, 10.002], [3.048, 6.274, 8.647], [5.675, 5.759, 10.166], [3.704, 4.766, 6.181], [3.866, 1.414, 7.692], [5.586, 8.648, 14.168], [0.033, 8.284, 12.255], [5.513, 8.206, 5.567], [7.796, 6.359, 14.513], [8.765, 9.824, 6.499], [5.03, 0.634, 8.509], [2.208, 0.648, 5.743], [2.967, 0.254, 10.592], [4.296, 9.556, 14.399], [5.653, 7.129, 9.241], [8.128, 9.523, 11.579], [8.359, 1.7, 10.076], [8.962, 6.721, 6.691], [6.297, 5.154, 12.87], [8.94, 5.704, 7.97], [10.147, 10.12, 5.655], [0.967, 7.352, 13.216], [7.987, 1.631, 8.486], [7.657, 6.452, 5.72], [0.04, 3.918, 9.128], [5.44, 9.821, 7.617], [5.764, 9.775, 6.01], [8.961, 4.293, 8.767], [2.664, 0.785, 12.064], [7.039, 8.326, 11.502], [1.667, 1.04, 9.779], [3.611, 1.467, 6.091], [2.461, 5.691, 5.578], [6.277, 5.777, 14.44], [8.666, 0.412, 7.689], [7.827, 2.954, 10.99], [1.766, 6.825, 7.825], [1.095, 10.0, 9.344], [6.324, 6.992, 7.764], [8.112, 4.326, 10.126], [2.603, 4.978, 12.452], [6.371, 1.542, 8.559], [6.106, 6.777, 6.159], [10.054, 0.388, 12.557], [8.414, 3.063, 7.837], [5.112, 5.533, 5.755], [2.353, 9.296, 10.142], [1.471, 6.856, 6.216], [6.315, 8.356, 10.025], [10.218, 9.763, 10.106], [4.819, 0.511, 5.415], [2.203, 6.573, 12.466], [8.879, 8.308, 7.096], [3.993, 4.635, 11.718], [3.632, 4.993, 7.802], [3.628, 3.132, 5.769], [1.472, 8.408, 14.365], [8.91, 3.001, 12.19], [9.719, 9.566, 11.68], [5.882, 8.667, 12.565], [1.202, 9.896, 6.161], [1.726, 8.403, 5.682], [5.565, 4.741, 11.47], [1.096, 9.805, 7.766], [4.09, 7.516, 8.845], [7.354, 10.024, 5.683], [6.238, 3.234, 11.232], [1.486, 4.034, 11.532], [0.799, 4.941, 10.264], [10.402, 6.494, 5.949], [4.085, 9.271, 22.943], [9.342, 9.266, 22.955], [5.232, 0.518, 23.377], [2.549, 9.16, 19.237], [1.933, 5.685, 17.741], [0.306, 2.266, 21.559], [3.239, 1.922, 15.205], [5.558, 5.77, 21.558], [5.228, 4.021, 23.372], [1.585, 7.39, 19.774], [4.081, 5.768, 22.943], [8.088, 2.267, 21.372], [0.168, 0.72, 17.741], [1.423, 0.518, 21.841], [7.245, 4.005, 19.458], [0.375, 7.08, 18.042], [1.76, 2.076, 17.715], [8.122, 5.979, 19.27], [0.309, 9.268, 21.56], [8.083, 5.77, 21.372], [1.177, 0.075, 19.404], [1.953, 4.171, 19.756], [0.914, 3.957, 15.982], [1.418, 7.517, 21.837], [6.072, 4.175, 17.473], [3.621, 1.358, 17.174], [4.205, 7.919, 19.05], [2.792, 0.523, 23.316], [9.189, 2.008, 14.292], [10.485, 7.513, 23.37], [3.207, 5.888, 19.276], [5.228, 7.519, 23.374], [4.878, 5.227, 18.627], [6.705, 0.33, 19.72], [8.046, 0.519, 23.334], [5.575, 9.419, 18.674], [4.083, 2.268, 22.945], [3.89, 0.09, 18.855], [2.831, 5.765, 21.354], [0.061, 6.124, 13.795], [1.419, 4.016, 21.838], [2.837, 9.279, 21.356], [6.908, 9.122, 15.039], [5.563, 9.271, 21.564], [8.047, 2.013, 19.194], [7.344, 5.999, 17.464], [2.788, 4.02, 23.312], [9.34, 2.264, 22.955], [0.303, 5.765, 21.555], [6.892, 7.814, 19.742], [8.043, 7.519, 23.329], [6.673, 4.019, 21.854], [10.485, 4.015, 23.373], [9.937, 5.27, 18.769], [2.836, 2.266, 21.354], [9.836, 2.529, 18.42], [2.789, 7.52, 23.306], [9.302, 7.739, 19.135], [7.181, 0.466, 16.155], [9.99, 6.372, 16.357], [9.337, 5.764, 22.954], [7.386, 9.244, 17.656], [8.042, 4.018, 23.328], [8.092, 9.276, 21.373], [0.898, 3.894, 18.142], [10.489, 0.516, 23.376], [9.329, 1.004, 16.036], [6.678, 0.52, 21.858], [1.958, 8.325, 17.433], [5.562, 2.269, 21.565], [6.673, 7.52, 21.855], [7.147, 2.205, 17.416], [8.791, 5.466, 12.612], [2.604, 4.404, 13.909], [1.611, 0.065, 16.118], [10.051, 8.857, 16.779], [1.995, 3.118, 14.87], [2.62, 0.174, 14.172], [10.265, 5.089, 15.257], [5.285, 7.069, 14.553], [8.172, 7.644, 16.269], [4.531, 2.934, 17.519], [1.118, 8.909, 16.02], [5.32, 0.113, 16.877], [9.12, 3.954, 14.582], [7.802, 6.97, 11.672], [10.203, 5.799, 10.966], [9.089, 0.209, 18.985], [0.883, 2.152, 13.833], [8.256, 9.172, 19.444], [5.901, 4.66, 15.516], [0.705, 1.979, 11.74]]}, "run_times": ["melt and quench of 2 cells with the learned potential PET-MAD, 64 runs (164 atoms): 1,995 to 9,779 s each on 4 vCPUs (AMD EPYC, Intel Xeon).", "r²SCAN relaxation, 128 runs (164 atoms): 112 to 1,323 s each on 16 vCPUs (AMD EPYC, Intel Xeon).", "HSE06 single point, 4 runs (164 atoms): 465 to 847 s each on 16 vCPUs (AMD EPYC, Intel Xeon)."]}